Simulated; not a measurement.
{"formula": "CaAg2Sn", "space_group": "Pmmn", "property": "relaxed structure and formation energy", "method": {"name": "r²SCAN", "program": "dft", "known_error": "On alloys and other crystals with few anions or none in our tests, it missed measured formation enthalpies by 0.05 eV per atom and volumes by 1.5% on average. Its competing phases and elements may have used any of our builds. Put on one zero, their energies agreed within 0.13 meV per atom in nine of ten, but about one magnetic run in fifty ended in another state."}, "notes": ["A learned potential took the relaxation's first steps, and DFT finished it. No distortion of lower symmetry was looked for, except any that an order of spins or orbitals brings, so the crystal may be unstable against one.", "The values with spin–orbit coupling rest on a further run, with no atom moved. All the others leave it out.", "The hull is built from a list of measured and predicted phases of these elements, in the same method. Most of those were relaxed by a learned potential and then loosely by DFT, which in a few left the potential's cell as it was.", "In our tests the cohesive energies of 22 transition metals missed by 0.4 eV per atom on average, and a compound carries its elements' errors in proportion.", "The states at the Fermi level are averaged over about 0.1 eV.", "The formation energy is relative to fcc Ca, fcc Ag and grey Sn.", "r²SCAN puts grey tin, the reference for Sn, about 0.1 eV per atom too far below white tin, the metal (against the real difference in Mehl et al., arXiv:2010.07168). So a metal's formation energy can be about 0.1 eV too high for each Sn atom, as our fit to measured intermetallics also finds, with a wide scatter. That changes its energy above the hull only where elemental Sn is a competing phase."], "values": {"formation_energy_eV_per_atom": -0.35, "energy_above_hull_meV_per_atom": 74, "cohesive_energy_eV_per_atom": 3.12, "band_gap_eV": 0.0, "states_at_fermi_level_per_eV_per_atom": 0.22, "unenhanced_sommerfeld_coefficient_mJ_per_K2_per_mol_of_atoms": 0.53, "density_g_per_cm3": 6.85, "volume_Å3_per_atom": 22.69, "magnetic_order": "none", "formation_energy_with_spin_orbit_eV_per_atom": -0.35, "band_gap_with_spin_orbit_eV": 0.0, "states_at_fermi_level_with_spin_orbit_per_eV_per_atom": 0.23, "dimensions_of_bonding": 3, "is_polar": false, "nearest_neighbours_Å": {"Ag–Ag": 2.88, "Ag–Sn": 2.9, "Ca–Ag": 3.17}, "neighbours": {"Ca": "8 Ag (2 at 3.17 and 6 at 3.28 Å) and 4 Sn (2 at 3.24 and 2 at 3.31 Å) [distorted anticuboctahedron]", "Ag": "4 Ag (2 at 2.88, 1 at 2.97 and 1 at 3.57 Å), 3 Sn (1 at 2.90 and 2 at 2.95 Å) and 4 Ca (1 at 3.17 and 3 at 3.28 Å)", "Sn": "6 Ag (2 at 2.90 and 4 at 2.95 Å) and 4 Ca (2 at 3.24 and 2 at 3.31 Å)"}, "lowest_mixture_of_other_formulas": [{"formula": "CaAgSn", "space_group": "Imm2", "share_of_atoms": 0.75, "formation_energy_eV_per_atom": -0.566, "structure_is_by_analogy": true}, {"formula": "Ag", "share_of_atoms": 0.25}], "energy_above_that_mixture_meV_per_atom": 74}, "structure": {"origin_choice": 2, "cell": {"a": 4.855, "b": 6.541, "c": 5.717}, "sites": [["Ca", "2a", 0.25, 0.25, 0.1433], ["Ag", "4e", 0.25, 0.0231, 0.6323], ["Sn", "2b", 0.25, 0.75, 0.2329]], "relaxed_in": "r²SCAN", "before_relaxation": {"source": "a calculated one from the Open Quantum Materials Database", "space_group": "Pmmn", "origin_choice": 2, "cell": {"a": 5.015, "b": 6.626, "c": 5.28}, "sites": [["Ca", "2a", 0.25, 0.25, 0.1834], ["Ag", "4e", 0.25, 0.0057, 0.6752], ["Sn", "2b", 0.25, 0.75, 0.2162]]}}, "notes_on_the_results": {"notes": ["Another structure of this formula, one from the Materials Project in space group Fm-3m, lies 14 meV per atom above the crystal.", "No lower state came from starting with parallel spins.", "Its electrons could fill whole bands, but these overlap the next by at least 0.87 eV."]}, "run_times": {"relaxation_and_ground_state": ["The learned potential PET-MAD, first guess at the structure, which DFT may not use (8 atoms): 12 s on 4 vCPUs (Intel Xeon).", "r²SCAN single point, 5 runs (8 atoms): from 8 s (72 k-points, spin-polarised) to 15 s (480 k-points) on 4 vCPUs (AMD EPYC), summing to 50 s.", "r²SCAN relaxation, 2 runs (8 atoms): 10 s (192 k-points, 7 steps) and 13 s (200 k-points, 9 steps) on 16 vCPUs (Intel Xeon).", "r²SCAN single point with band energies (8 atoms, 240 k-points, bands at 220 k-points): 8 s on 16 vCPUs (AMD EPYC).", "r²SCAN single point with density of states (8 atoms, 108 k-points, 864-point k-mesh for the density of states): 11 s on 4 vCPUs (AMD EPYC).", "r²SCAN+SOC single point with density of states (8 atoms, 108 k-points, 864-point k-mesh for the density of states): 46 s on 16 vCPUs (Intel Xeon).", "Together these used 25 vCPU-minutes."]}}